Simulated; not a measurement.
{"material": "amorphous SiO₂/largely crystalline HfO₂ with an oxide layer of 50% In and 50% La, at 10.9×10¹⁴ cations/cm²", "family": "thinner and thicker dipole layers between amorphous silica and largely crystalline hafnia", "design": {"dopant": "In", "codopant": "La", "share": 50, "cations": 12}, "added_cations_1e14_per_cm2": {"In": 5.44, "La": 5.44}, "method": "Learned potentials made this structure. NEP89 quenched the two films, and PET-MAD relaxed them, and then, with every mass set to 25 u, melted the middle of the stack at 5000 K, held it at 3200 K for 4.5 ps, cooled it to 1400 K in 9 ps and then to 100 K, and relaxed it. r²SCAN at 500 eV (PAW, Γ point, dipole correction) then relaxed it for up to 12 steps, towards 0.12 eV/Å. Atoms tagged 0 stayed where the potentials put them, and those tagged 2 moved as one body. The undoped stacks' and crystalline oxides' values were calculated beforehand in the DFT code, with the same PAW files. A threshold shift is the vacuum step of a blank, which is the same stack with a layer of HfO₂, less this stack's. The blank's layer has as many cations as this one. What HSE06 adds to the blank is taken from a blank with eight. No cell was tested for whether bonds still join the silica to the hafnia.", "check_against_measurements": "At this dose the method failed its check. With La, Al and Y, mean shifts from the blank were 0.37 V off, where predicting no shift gives 0.29, though the three came out in the measured order. From the stack with no layer, which wasn't the check's zero, they were 0.20 V off. The measured values were interpolated or scaled from other doses, and the other elements and quantities are unchecked at this one. No measured shift was compared for In. Measured with La alone, in other stacks: −55 mV for each 10¹⁴/cm² (Suarez-Segovia et al., IEEE Electron Device Letters), and −0.35 V from a cap of unknown dose (Sato et al., VLSI Symposium 2008).", "limits": "There is no silicon channel, gate metal or fixed charge, and the layer was put at the interface by hand. The potentials have no explicit long-range electrostatics. PET-MAD's energies favour large dipoles more than r²SCAN's do, so it probably exaggerates differences between layers. The slab's free faces can set its gap. The melt's height is fixed by an assumed volume for each oxide, which the added thickness mostly repeats.", "note": "This is one small glass. Its step scatters from glass to glass by 0.6 to 1.2 V, depending on the layer, so only the mean of many is a prediction. A state's shares are as the DFT code divides it among the atoms, and another division would give other shares.", "zero_of_the_shifts": "The blank only adds HfO₂ to HfO₂, which should shift nothing, yet its vacuum step lies 0.41 ± 0.05 V from that of the stack with no layer, for an unknown cause. So the zero of these shifts is unsure by about that much, and those from the blank were mostly more negative than the measured ones.", "threshold_shift_of_all_cells_V": {"mean": -0.712, "standard_error": 0.066, "cells": 126, "mean_from_the_stack_with_no_layer": -0.309}, "r2SCAN": {"vacuum_step_hafnia_less_silica_eV": -1.27, "slab_gap_eV": 3.451, "highest_filled_state_shares": {"Si": 0.0, "O": 0.95, "Hf": 0.05, "In": 0.0, "La": 0.0}, "lowest_empty_state_shares": {"Si": 0.02, "O": 0.57, "Hf": 0.03, "In": 0.31, "La": 0.07}, "threshold_shift_V": -0.245, "largest_force_left_eV_per_angstrom": 0.091, "dopants": {"In": {"effective_coordination_number": 4.98, "oxygen_bond_angstrom": 2.135, "share_of_its_oxygens_on_Si": 0.4, "share_of_its_oxygens_on_Hf": 0.48}, "La": {"effective_coordination_number": 5.58, "oxygen_bond_angstrom": 2.464, "share_of_its_oxygens_on_Si": 0.52, "share_of_its_oxygens_on_Hf": 0.45}}, "Si_O_Si_bridges": 40, "oxygens_on_one_Si": 16, "O_O_bonds": 0}, "structure_from_the_learned_potentials": {"cell_angstrom": [10.5, 10.5, 31.0], "elements": "Si Si O O O Si O Si Si O O Si O O Si O O O O O O Si O O Si Si Si Si O O O Si O O O O Si O Si O O O O O Si O O O Si O O Si O Si O O Si O O O Si O Si O O O O O Si O Si O Hf O Hf O O O O O O O O O Hf Hf Hf Hf O O O O O O O Hf Hf Hf O O O O O Hf Hf O O O O Hf O Hf O O O Hf O Hf Hf O Hf O O Hf O O O O Hf Hf Hf O Hf O O O O O Hf O Hf O O O In O La O O In O O In In La In In La O O O La O O La O O O O La O O O O", "tags": "110100111011100001001011010000100110001000000011011111000101111100111011111111111121212121222112112221222221222212122122121212212121112121111222111111111111111111111111111111", "positions_angstrom": [[1.144, 3.968, 13.237], [5.758, 7.517, 9.742], [6.332, 1.3, 5.39], [3.98, 6.89, 13.985], [5.314, 8.679, 8.597], [4.929, 1.329, 6.243], [3.601, 8.726, 12.082], [8.566, 4.038, 10.713], [3.12, 10.133, 11.43], [9.841, 3.925, 7.117], [7.458, 4.816, 11.603], [0.341, 9.273, 12.156], [1.563, 3.671, 11.692], [1.359, 10.039, 5.636], [8.41, 9.022, 7.584], [3.289, 8.158, 5.816], [5.456, 6.79, 6.613], [9.992, 4.827, 10.654], [3.045, 9.826, 7.829], [9.927, 9.384, 7.155], [2.131, 3.295, 18.115], [8.284, 3.799, 7.578], [1.976, 5.304, 9.837], [0.378, 10.136, 13.574], [10.483, 0.13, 6.281], [7.038, 4.466, 13.154], [7.74, 1.018, 6.164], [6.879, 6.454, 7.307], [4.402, 2.863, 6.323], [0.426, 1.409, 7.151], [5.438, 9.202, 13.88], [3.821, 6.833, 6.596], [3.861, 0.31, 5.553], [8.835, 2.623, 11.551], [0.18, 2.625, 13.499], [8.003, 7.577, 6.979], [0.567, 2.962, 7.543], [3.082, 6.84, 8.074], [0.919, 4.153, 10.269], [7.867, 2.301, 7.15], [8.279, 9.181, 9.176], [9.19, 0.723, 5.41], [6.716, 6.516, 8.926], [3.444, 5.372, 5.969], [4.472, 10.071, 8.602], [1.948, 3.514, 6.968], [1.493, 9.98, 11.219], [3.524, 0.8, 12.494], [2.856, 9.693, 6.199], [6.69, 5.758, 14.043], [3.033, 9.26, 14.72], [3.396, 5.789, 9.236], [6.682, 8.151, 10.92], [9.082, 2.435, 13.182], [8.104, 3.951, 9.17], [0.556, 2.949, 9.161], [3.469, 4.04, 6.919], [4.008, 10.456, 10.111], [7.447, 10.14, 6.946], [8.338, 3.722, 13.828], [3.999, 8.438, 13.632], [0.838, 7.767, 12.571], [9.172, 2.734, 17.221], [1.095, 7.153, 15.262], [3.98, 4.497, 8.424], [5.157, 0.792, 7.777], [4.47, 6.574, 10.199], [9.332, 9.204, 11.536], [0.267, 6.961, 13.87], [7.414, 4.981, 6.882], [7.861, 9.338, 10.745], [5.771, 3.454, 13.259], [7.614, 6.686, 21.403], [2.012, 0.458, 16.456], [7.536, 1.187, 21.396], [5.804, 7.938, 21.876], [2.452, 8.386, 17.946], [8.961, 6.033, 16.75], [0.994, 0.006, 19.424], [7.52, 2.716, 20.075], [7.462, 7.988, 19.827], [9.301, 2.542, 21.974], [2.313, 9.522, 25.602], [5.838, 0.036, 21.626], [2.31, 2.838, 24.076], [2.336, 3.617, 20.072], [5.81, 8.086, 24.082], [1.658, 8.911, 16.255], [4.061, 6.683, 23.596], [7.046, 0.196, 19.386], [9.312, 9.518, 25.607], [7.56, 9.205, 23.789], [2.31, 1.461, 25.549], [9.268, 7.868, 21.987], [4.219, 2.423, 19.93], [4.063, 0.172, 25.174], [2.3, 9.021, 20.007], [9.33, 3.871, 20.394], [2.311, 6.712, 25.552], [0.561, 9.205, 23.786], [0.564, 6.684, 23.595], [5.653, 4.016, 18.374], [0.561, 3.955, 23.784], [5.811, 2.838, 24.076], [7.562, 0.171, 25.175], [2.308, 4.27, 25.603], [7.559, 6.685, 23.596], [3.798, 4.953, 20.49], [4.06, 1.434, 23.592], [7.561, 5.421, 25.175], [0.563, 1.433, 23.591], [9.311, 2.837, 24.076], [7.638, 3.0, 16.805], [5.812, 4.266, 25.606], [5.774, 2.571, 21.974], [4.06, 5.422, 25.177], [7.562, 1.433, 23.592], [5.793, 9.192, 20.001], [0.562, 5.421, 25.174], [9.311, 6.708, 25.549], [0.522, 1.057, 21.442], [4.061, 3.956, 23.788], [2.344, 7.59, 21.791], [9.311, 8.087, 24.08], [9.261, 0.118, 21.101], [4.064, 9.208, 23.785], [9.311, 1.457, 25.545], [0.502, 7.949, 19.89], [2.312, 8.088, 24.079], [4.036, 1.088, 21.471], [0.562, 0.172, 25.172], [4.198, 7.645, 19.819], [4.24, 6.59, 21.546], [7.577, 5.221, 19.871], [5.81, 9.516, 25.61], [0.476, 2.497, 20.042], [9.312, 4.268, 25.604], [2.354, 2.536, 21.868], [5.773, 3.942, 20.423], [10.476, 2.941, 16.262], [0.384, 6.717, 21.449], [5.812, 1.456, 25.544], [7.562, 3.956, 23.786], [5.808, 6.707, 25.551], [4.315, 7.121, 17.754], [5.244, 1.172, 15.644], [0.838, 5.119, 16.94], [6.01, 6.313, 16.651], [0.894, 5.073, 20.287], [7.719, 6.982, 15.396], [3.988, 10.259, 19.854], [2.226, 10.404, 21.664], [1.041, 1.521, 17.94], [9.192, 9.8, 14.794], [4.476, 5.03, 15.009], [5.591, 9.67, 15.906], [7.412, 5.057, 17.752], [9.218, 9.467, 18.918], [9.466, 3.942, 18.34], [9.278, 5.4, 21.681], [3.119, 5.745, 16.835], [2.211, 1.254, 14.372], [0.354, 5.348, 13.559], [2.375, 3.74, 14.256], [5.836, 1.788, 17.898], [10.269, 9.352, 16.567], [7.572, 9.063, 15.802], [9.394, 1.254, 17.867], [9.284, 7.607, 14.1], [5.969, 1.041, 12.995], [8.44, 1.083, 13.815], [5.931, 5.435, 21.774], [5.352, 8.989, 17.808], [7.118, 0.15, 11.273]]}, "structure_after_r2SCAN": {"cell_angstrom": [10.5, 10.5, 31.0], "elements": "Si Si O O O Si O Si Si O O Si O O Si O O O O O O Si O O Si Si Si Si O O O Si O O O O Si O Si O O O O O Si O O O Si O O Si O Si O O Si O O O Si O Si O O O O O Si O Si O Hf O Hf O O O O O O O O O Hf Hf Hf Hf O O O O O O O Hf Hf Hf O O O O O Hf Hf O O O O Hf O Hf O O O Hf O Hf Hf O Hf O O Hf O O O O Hf Hf Hf O Hf O O O O O Hf O Hf O O O In O La O O In O O In In La In In La O O O La O O La O O O O La O O O O", "tags": "110100111011100001001011010000100110001000000011011111000101111100111011111111111121212121222112112221222221222212122122121212212121112121111222111111111111111111111111111111", "positions_angstrom": [[0.96, 3.83, 13.156], [5.738, 7.501, 9.734], [6.332, 1.3, 5.39], [3.767, 6.645, 13.659], [5.314, 8.679, 8.597], [4.929, 1.329, 6.243], [3.341, 8.601, 11.919], [8.545, 4.006, 10.699], [2.941, 10.054, 11.334], [9.841, 3.925, 7.117], [7.417, 4.773, 11.566], [0.22, 9.188, 12.108], [1.562, 3.64, 11.664], [1.359, 10.039, 5.636], [8.41, 9.022, 7.584], [3.289, 8.158, 5.816], [5.456, 6.79, 6.613], [9.975, 4.793, 10.67], [3.045, 9.826, 7.829], [9.927, 9.384, 7.155], [1.709, 3.033, 17.79], [8.284, 3.799, 7.578], [1.954, 5.303, 9.822], [0.335, 9.917, 13.598], [10.483, 0.13, 6.281], [6.915, 4.317, 13.058], [7.74, 1.018, 6.164], [6.879, 6.454, 7.307], [4.402, 2.863, 6.323], [0.426, 1.409, 7.151], [5.293, 8.954, 13.604], [3.821, 6.833, 6.596], [3.861, 0.31, 5.553], [8.747, 2.543, 11.437], [0.058, 2.449, 13.32], [8.003, 7.577, 6.979], [0.567, 2.962, 7.543], [3.082, 6.84, 8.074], [0.906, 4.146, 10.258], [7.867, 2.301, 7.15], [8.279, 9.181, 9.176], [9.19, 0.723, 5.41], [6.716, 6.516, 8.926], [3.444, 5.372, 5.969], [4.472, 10.071, 8.602], [1.948, 3.514, 6.968], [1.312, 9.935, 11.129], [3.337, 0.672, 12.444], [2.856, 9.693, 6.199], [6.508, 5.573, 13.958], [2.986, 8.981, 14.649], [3.382, 5.783, 9.236], [6.645, 8.137, 10.917], [8.952, 2.283, 13.056], [8.104, 3.951, 9.17], [0.556, 2.949, 9.161], [3.469, 4.04, 6.919], [3.932, 10.432, 10.098], [7.447, 10.14, 6.946], [8.192, 3.542, 13.738], [3.838, 8.209, 13.415], [0.602, 7.613, 12.376], [8.755, 2.463, 16.89], [0.83, 6.983, 15.034], [3.98, 4.497, 8.424], [5.157, 0.792, 7.777], [4.463, 6.553, 10.195], [9.18, 9.258, 11.584], [-0.012, 6.806, 13.658], [7.414, 4.981, 6.882], [7.778, 9.346, 10.705], [5.641, 3.304, 13.068], [7.202, 6.402, 21.086], [1.748, 0.213, 16.332], [7.122, 0.909, 21.073], [5.389, 7.65, 21.575], [2.064, 8.103, 17.71], [8.652, 5.878, 16.566], [0.565, -0.269, 19.166], [7.107, 2.441, 19.745], [7.034, 7.704, 19.514], [8.888, 2.265, 21.647], [1.889, 9.221, 25.282], [5.424, -0.238, 21.342], [1.887, 2.537, 23.756], [1.94, 3.337, 19.742], [5.386, 7.786, 23.762], [1.378, 8.705, 16.018], [3.637, 6.383, 23.276], [6.641, -0.071, 19.122], [8.888, 9.218, 25.287], [7.137, 8.905, 23.469], [1.886, 1.161, 25.229], [8.847, 7.572, 21.668], [3.822, 2.139, 19.59], [3.639, -0.128, 24.854], [1.873, 8.745, 19.746], [8.932, 3.591, 20.07], [1.887, 6.412, 25.232], [0.137, 8.905, 23.466], [0.14, 6.384, 23.275], [5.279, 3.77, 18.031], [0.137, 3.655, 23.464], [5.387, 2.538, 23.756], [7.138, -0.129, 24.855], [1.885, 3.97, 25.283], [7.136, 6.385, 23.276], [3.387, 4.676, 20.164], [3.636, 1.134, 23.272], [7.138, 5.121, 24.855], [0.14, 1.133, 23.271], [8.888, 2.537, 23.756], [7.24, 2.771, 16.431], [5.389, 3.966, 25.286], [5.347, 2.298, 21.647], [3.637, 5.121, 24.857], [7.139, 1.133, 23.272], [5.382, 8.927, 19.725], [0.138, 5.121, 24.854], [8.888, 6.408, 25.229], [0.104, 0.773, 21.132], [3.638, 3.655, 23.468], [1.93, 7.302, 21.484], [8.888, 7.787, 23.76], [8.842, -0.165, 20.812], [3.64, 8.908, 23.465], [8.887, 1.157, 25.225], [0.08, 7.665, 19.594], [1.888, 7.788, 23.759], [3.62, 0.813, 21.159], [0.138, -0.128, 24.852], [3.816, 7.372, 19.533], [3.831, 6.3, 21.234], [7.175, 4.942, 19.565], [5.387, 9.215, 25.29], [0.064, 2.208, 19.708], [8.888, 3.968, 25.284], [1.936, 2.256, 21.536], [5.36, 3.67, 20.095], [10.09, 2.609, 15.965], [-0.031, 6.422, 21.133], [5.388, 1.155, 25.224], [7.138, 3.655, 23.466], [5.385, 6.406, 25.231], [3.952, 6.91, 17.485], [4.761, 0.962, 15.348], [0.532, 4.827, 16.566], [5.696, 6.186, 16.436], [0.493, 4.776, 19.99], [7.454, 6.907, 15.242], [3.563, 9.967, 19.596], [1.801, 10.122, 21.396], [0.574, 1.246, 17.68], [8.962, 9.66, 14.636], [4.278, 4.852, 14.813], [5.206, 9.44, 15.629], [7.063, 4.827, 17.451], [8.801, 9.166, 18.62], [9.057, 3.663, 18.008], [8.866, 5.108, 21.361], [2.803, 5.51, 16.56], [2.165, 1.155, 14.382], [0.078, 5.172, 13.424], [2.096, 3.647, 14.287], [5.486, 1.534, 17.602], [9.99, 9.142, 16.389], [7.275, 8.986, 15.642], [8.91, 0.984, 17.551], [9.016, 7.462, 13.9], [5.782, 0.924, 12.811], [8.294, 0.92, 13.632], [5.518, 5.15, 21.448], [4.945, 8.807, 17.542], [6.981, 0.171, 11.088]]}, "run_times": ["melt and quench of 2 cells with the learned potential PET-MAD, 64 runs (174 atoms): 2,218 to 4,965 s each on 4 vCPUs (AMD EPYC, Intel Xeon).", "r²SCAN relaxation, 128 runs (174 atoms): 149 to 1,180 s each on 16 vCPUs (AMD EPYC, Intel Xeon).", "HSE06 single point, 4 runs (174 atoms): 470 to 795 s each on 16 vCPUs (AMD EPYC, Intel Xeon)."]}